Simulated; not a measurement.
{"material": "amorphous Ge₂₅Se₆₀Te₁₅", "nominal_atomic_percent": {"Ge": 25.0, "Se": 60.0, "Te": 15.0}, "how_its_cells_were_made": "A learned potential (a NEP) cooled 6 melts of about 100 atoms (starting temperature 1200 K) at 0.7 K/ps, under 0.3 GPa, and another, PET-MAD, annealed them. VASP, in r²SCAN+rVV10 without spin, then relaxed each glass's atoms and volume at 0 K. The melts were cooled under a load, which was chosen to bring six trial glasses near their measured densities. So fast a quench leaves more disorder than a real glass has, and the composition may really crystallise or unmix.", "cell": "Number 1 of 6. One cell's values scatter about the glass's.", "atoms_in_the_cell": {"Ge": 25, "Se": 60, "Te": 15}, "structure": {"method": "A learned potential's quench, last relaxed in r²SCAN+rVV10 by our DFT code.", "cubic_cell_side_angstrom": 14.588, "positions_angstrom": {"Ge": [[5.78, 7.9, 13.77], [11.57, 9.44, 9.56], [13.49, 0.05, 13.41], [0.12, 8.05, 5.95], [7.49, 3.97, 3.59], [2.89, 1.35, 7.65], [5.97, 12.9, 13.59], [2.58, 14.06, 14.13], [11.96, 6.22, 7.56], [8.48, 0.53, 4.69], [2.19, 8.72, 1.03], [0.77, 12.93, 8.11], [7.61, 11.74, 4.27], [12.58, 12.73, 10.39], [11.35, 8.29, 4.57], [1.52, 5.41, 14.42], [7.85, 10.2, 1.03], [5.28, 13.79, 5.96], [6.52, 10.45, 7.49], [0.02, 14.32, 2.05], [10.22, 3.51, 6.01], [3.94, 6.91, 11.57], [13.22, 11.24, 3.8], [11.33, 9.38, 1.15], [4.66, 5.38, 1.77]], "Se": [[11.78, 7.85, 13.99], [11.21, 10.66, 4.86], [1.08, 0.73, 12.76], [2.23, 10.14, 2.95], [2.27, 7.17, 5.71], [2.32, 14.31, 9.28], [12.6, 0.34, 0.98], [1.52, 9.78, 13.8], [6.01, 4.62, 5.35], [13.19, 6.48, 11.18], [8.39, 11.45, 6.47], [1.71, 6.28, 12.16], [4.65, 7.84, 1.34], [6.25, 0.56, 14.27], [3.39, 4.03, 0.29], [12.62, 12.53, 12.77], [10.46, 4.66, 13.74], [9.68, 4.72, 4.01], [10.37, 7.66, 2.49], [1.19, 12.63, 0.85], [9.19, 13.26, 3.37], [4.85, 2.37, 8.49], [8.05, 8.37, 14.12], [12.28, 1.72, 12.17], [8.76, 3.95, 7.76], [10.26, 7.58, 6.55], [14.1, 7.18, 8.04], [7.18, 0.42, 6.66], [13.55, 14.11, 7.19], [4.59, 9.13, 12.17], [10.56, 11.69, 9.77], [7.87, 12.55, 12.26], [9.94, 11.3, 0.72], [13.8, 13.48, 4.15], [9.6, 8.03, 10.2], [14.56, 11.48, 9.82], [10.61, 1.24, 5.43], [12.46, 4.22, 6.41], [14.34, 10.49, 6.0], [5.44, 12.64, 3.93], [3.94, 6.38, 9.26], [5.79, 11.34, 0.79], [9.32, 2.76, 14.33], [1.29, 1.66, 2.54], [7.0, 5.06, 1.53], [13.49, 10.28, 1.66], [7.02, 10.26, 9.75], [1.08, 6.74, 1.73], [5.72, 5.8, 12.71], [14.31, 3.89, 14.08], [13.45, 7.34, 4.1], [3.84, 12.86, 12.51], [3.32, 0.44, 5.49], [1.35, 3.08, 7.16], [7.39, 1.71, 2.95], [1.88, 11.42, 6.55], [4.73, 12.12, 7.63], [7.62, 9.57, 3.33], [6.26, 6.81, 8.83], [13.63, 3.82, 10.28]], "Te": [[12.92, 9.03, 12.02], [6.55, 12.82, 10.07], [12.55, 4.3, 1.23], [3.88, 4.33, 3.99], [10.93, 5.85, 10.04], [7.23, 3.28, 11.12], [3.71, 8.99, 4.62], [6.26, 7.98, 6.61], [4.22, 0.65, 1.2], [14.23, 3.32, 3.54], [9.38, 2.12, 9.92], [1.42, 4.06, 9.54], [5.24, 1.42, 10.87], [12.87, 0.58, 9.48], [9.93, 0.82, 12.67]]}}, "density": {"method": "The volume that VASP's r²SCAN+rVV10 gave after the learned potential's quench.", "known_error": "It was about 4% under the measured density in 32 chalcogenide glasses and films.", "g_per_cm3": 4.53}, "thermal_conductivity": {"method": "Calculated by the harmonic theory of Allen and Feldman, in r²SCAN+rVV10 without spin, by our plane-wave PAW DFT code. That relaxed the cell's atoms again at its volume, to 0.003 eV/Å, and found its force constants by perturbation theory, at 300 eV and Γ. They were interpolated to 4×4×4 wavevectors, with the long-ranged forces of the Born charges. A mode's diffusivity sums its couplings to the others by the heat flux, and we gave that sum's delta function a Gaussian's standard deviation of 0.36 meV, which is four spacings of the lower half of the modes. The modes have Bose–Einstein statistics, and the structure is frozen at every temperature. Anharmonicity, the long free paths of sound waves, any electrons' heat and a film's interfaces are left out.", "known_error": "It usually reads low, and it failed its check on changes. For about 35 chalcogenide glasses and films at room temperature, it gave a median of about 0.75 of the measured value, and 0.6 to 1.15 for eight in ten. Most bulk selenides read about 0.7, as did Ge₂Sb₂Te₅, the best-measured film, while one laboratory's films and two Te-rich glasses mostly read high. It followed the changes among bulk Ge–Ga–Se glasses, but among like tellurides it did worse than assuming none. Other temperatures are unchecked, and many such glasses soften or crystallise below 600 K.", "at_300_k_w_per_m_k": 0.144, "along_x_y_and_z_at_300_k_w_per_m_k": [0.132, 0.143, 0.158], "by_temperature_w_per_m_k": {"100 K": 0.13, "150 K": 0.138, "200 K": 0.141, "250 K": 0.143, "300 K": 0.144, "400 K": 0.145, "500 K": 0.146, "600 K": 0.146}}, "dielectric_response": {"method": "Perturbation theory in r²SCAN+rVV10 by our DFT code, on one shifted k-point, with the ions' part from the harmonic modes at Γ. One soft mode can dominate that part in a cell.", "known_error": "These weren't checked against measurements, and defect levels in a quenched cell's gap can inflate them. In 99 chalcogenide cells the electronic constant was a median 6% above that of a method in VASP, and the static one 9%. In this cell, the program warned that the k-points may be too few for this response.", "electronic_dielectric_constant": 8.75, "static_dielectric_constant": 13.8, "mean_born_charges_e": {"Ge": 2.51, "Se": -1.19, "Te": 0.58}}, "run_times": ["r²SCAN+rVV10 relaxation, perturbation theory with a field and Allen–Feldman sums in our DFT code (100 atoms): 1,147 s on 16 vCPUs (AMD EPYC)."]}